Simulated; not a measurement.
{"material": "amorphous Zr₆₄Ta₃₆ oxide", "nominal_atomic_percent": {"O": 68.55, "Ta": 11.32, "Zr": 20.13}, "how_its_cells_were_made": "The learned potential PET-MAD-S 1.6 cooled 6 melts of about 101 atoms (starting temperature 4200 to 4500 K) at 93 to 98 K/ps, with its pressure corrected to DFT's, to 45% of their starting temperature, and then to 300 K in a few ps. VASP, in r²SCAN+rVV10 without spin, then relaxed each glass's atoms and volume at 0 K. Springs kept the hot anions from pairing. So fast a quench leaves more disorder than a real glass has, and the composition may really crystallise or unmix.", "cell": "Number 5 of 6. One cell's values scatter about the glass's.", "atoms_in_the_cell": {"O": 70, "Ta": 12, "Zr": 20}, "structure": {"method": "A learned potential's quench, last relaxed in r²SCAN+rVV10 by our DFT code.", "cubic_cell_side_angstrom": 10.991, "positions_angstrom": {"O": [[6.85, 3.9, 5.55], [5.85, 9.11, 6.3], [1.52, 8.99, 6.52], [0.34, 0.34, 0.55], [0.77, 5.83, 0.95], [0.85, 2.83, 5.4], [6.06, 6.33, 2.33], [9.35, 10.16, 1.38], [7.63, 3.34, 9.78], [2.0, 2.14, 2.41], [10.47, 9.08, 3.87], [3.49, 4.83, 1.62], [2.85, 7.63, 4.74], [8.57, 10.38, 5.51], [0.05, 3.88, 2.73], [1.93, 7.18, 9.58], [9.97, 7.64, 9.0], [8.18, 6.12, 7.91], [9.1, 5.2, 4.09], [0.2, 0.56, 6.26], [5.16, 6.08, 5.35], [9.37, 6.26, 0.1], [8.97, 0.59, 9.68], [0.18, 5.31, 9.04], [5.5, 5.52, 8.16], [7.73, 9.9, 3.27], [0.19, 8.55, 0.35], [2.27, 1.62, 8.07], [1.54, 8.2, 2.62], [4.03, 4.83, 10.07], [9.22, 2.31, 4.75], [4.49, 7.21, 10.51], [4.11, 0.71, 10.22], [5.47, 3.72, 3.47], [2.41, 4.88, 4.13], [4.17, 3.71, 6.19], [2.66, 5.04, 7.94], [9.96, 7.72, 6.02], [5.51, 2.61, 8.7], [0.47, 10.24, 8.84], [5.11, 1.14, 6.4], [7.8, 4.53, 2.18], [10.65, 0.74, 3.21], [8.37, 8.74, 10.63], [3.74, 7.26, 1.99], [4.48, 9.59, 4.07], [9.61, 3.4, 0.73], [6.18, 9.48, 1.02], [8.11, 1.56, 7.27], [0.94, 6.04, 6.05], [3.68, 2.09, 4.24], [5.69, 3.9, 0.59], [7.46, 7.01, 5.23], [0.23, 6.33, 3.51], [6.69, 8.03, 8.68], [3.65, 9.94, 1.16], [2.02, 10.49, 3.19], [8.55, 7.49, 2.57], [6.3, 0.09, 8.44], [9.96, 4.34, 6.52], [6.83, 1.18, 4.68], [2.7, 0.04, 5.65], [3.96, 7.37, 7.3], [6.72, 1.16, 10.94], [6.73, 5.91, 10.52], [10.76, 2.58, 8.46], [3.41, 10.17, 7.86], [4.96, 1.33, 1.94], [1.45, 3.09, 10.8], [8.06, 1.55, 2.27]], "Ta": [[8.68, 0.82, 3.83], [0.18, 6.83, 10.42], [3.56, 6.48, 8.99], [7.99, 7.09, 9.59], [4.97, 5.95, 0.93], [3.34, 9.04, 2.73], [1.48, 10.74, 7.37], [5.82, 4.27, 9.55], [7.91, 8.98, 1.58], [5.42, 2.72, 5.19], [7.45, 1.46, 9.1], [5.16, 0.11, 0.62]], "Zr": [[3.72, 9.17, 5.96], [1.38, 3.51, 8.92], [10.13, 10.08, 10.31], [6.99, 5.27, 4.04], [6.8, 10.95, 6.37], [4.18, 1.01, 8.25], [0.31, 2.31, 1.24], [10.03, 2.26, 6.65], [9.69, 5.3, 2.02], [3.87, 2.96, 2.41], [6.23, 7.04, 6.87], [7.64, 2.99, 0.96], [3.3, 5.5, 5.88], [0.77, 7.86, 4.94], [0.33, 9.92, 2.17], [8.66, 8.5, 4.59], [10.21, 6.15, 7.38], [2.07, 6.1, 2.52], [0.04, 4.56, 4.69], [1.75, 1.28, 4.38]]}}, "density": {"method": "The volume that VASP's r²SCAN+rVV10 gave after the learned potential's quench.", "known_error": "It was 4% from the measured density (root mean square) in 45 oxide glasses and dense films.", "g_per_cm3": 6.4}, "thermal_conductivity": {"method": "Calculated by the harmonic theory of Allen and Feldman, in r²SCAN+rVV10 without spin, by our plane-wave PAW DFT code. That relaxed the cell's atoms again at its volume, to 0.003 eV/Å, and found its force constants by perturbation theory, at 500 eV and Γ. They were interpolated to 4×4×4 wavevectors, with the long-ranged forces of the Born charges. A mode's diffusivity sums its couplings to the others by the heat flux, and we gave that sum's delta function a Gaussian's standard deviation of 1.1 meV, which is four spacings of the lower half of the modes. The modes have Bose–Einstein statistics, and the structure is frozen at every temperature. Anharmonicity, the long free paths of sound waves, any electrons' heat and a film's interfaces are left out.", "known_error": "It usually reads low, and it failed its check on films. For about 55 bulk oxide glasses at room temperature, it gave a median 0.8 of the measured value, and 0.65 to 1.1 for eight in ten. About a quarter of those were measured as diffusivities, which we multiplied by our own heat capacities. For 19 oxide and nitride films the median was 0.8 too, but that range was 0.5 to 1.6, and it predicted the changes between one laboratory's films no better than assuming none. In–Zn and In–Ga–Zn oxides read 0.45 to 0.75, and no oxide of Hf or Zr could be checked. Other temperatures are nearly unchecked, and the cold values can be much lower still, as Si₃N₄'s was at 100 K.", "at_300_k_w_per_m_k": 0.84, "along_x_y_and_z_at_300_k_w_per_m_k": [0.83, 0.804, 0.885], "by_temperature_w_per_m_k": {"100 K": 0.399, "150 K": 0.562, "200 K": 0.685, "250 K": 0.775, "300 K": 0.84, "400 K": 0.922, "500 K": 0.969, "600 K": 0.997}}, "dielectric_response": {"method": "Perturbation theory in r²SCAN+rVV10 by our DFT code, on a shifted 2×2×2 mesh, with the ions' part from the harmonic modes at Γ. One soft mode can dominate that part in a cell.", "known_error": "These weren't themselves checked against measurements. In 356 oxide cells both constants were a median 2% above those of a method in VASP, whose static constant erred by about 25% against measured oxides. That one was 1.6 to 1.8 times too high for five of nine films with much La or Zr, and only 0.4 to 0.6 of the four highest measured constants, those of Nb₂O₅, SrTa₂O₆, LaLuO₃ and a bismuth borate.", "electronic_dielectric_constant": 4.51, "static_dielectric_constant": 22.4, "mean_born_charges_e": {"O": -2.53, "Ta": 5.96, "Zr": 5.29}}, "run_times": ["r²SCAN+rVV10 relaxation, perturbation theory with a field and Allen–Feldman sums in our DFT code (102 atoms): 539 s on 16 vCPUs (AMD EPYC)."]}